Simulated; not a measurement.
{"formula": "Rb3GaF6", "space_group": "P-1", "property": "elastic stiffness", "method": {"name": "r²SCAN, from the stresses under strains of about 1% with the atoms relaxed, at 0 K", "program": "dft", "known_error": "In our tests of r²SCAN on semiconductors and insulators without moments, the bulk modulus was typically 6% from the measured one (167 crystals), and the shear modulus 4%, mostly too high (57)."}, "notes": ["The constants are the independent ones, in Voigt's notation, with x along a and y in the plane of a and b.", "The first three moduli are a polycrystal's, as Hill's means of Reuss's and Voigt's bounds, and they give the sound speeds and the Debye temperature. The hydrostatic bulk modulus is a single crystal's, in the limit of zero pressure. The minimum conductivity is Cahill's estimate of what vibrations alone would carry in the same solid fully disordered, at high temperature, and isn't the crystal's.", "An elastically stable crystal can still have unstable vibrations.", "The remaining notes are on the crystal's structure and ground state.", "The gap of a halide in r²SCAN is typically 25 to 35% too narrow, by our tests."], "caution": "Some of these results are doubtful; see the notes after them.", "values": {"bulk_modulus_GPa": 38.6, "shear_modulus_GPa": 7.6, "young_modulus_GPa": 21.4, "poisson_ratio": 0.41, "elastically_stable": true, "elastic_constants_GPa": {"C11": 47.7, "C12": 32.8, "C13": 31.6, "C22": 45.9, "C23": 37.0, "C33": 55.5, "C44": 7.9, "C55": 16.3, "C66": 14.6, "C14": 1.6, "C15": 3.4, "C16": 9.6, "C24": -1.0, "C25": -3.7, "C26": -6.2, "C34": -7.5, "C35": -4.6, "C36": -1.9, "C45": 6.2, "C46": 1.0, "C56": 6.8}, "density_g_per_cm3": 4.04, "hydrostatic_bulk_modulus_GPa": 38.1, "bulk_modulus_bounds_GPa": [38.1, 39.1], "shear_modulus_bounds_GPa": [4.2, 10.9], "universal_anisotropy_index": 7.9, "bulk_over_shear_modulus": 5.09, "young_moduli_along_x_y_z_GPa": [8.8, 8.7, 17.1], "linear_compressibilities_along_x_y_z_per_TPa": [12.9, 6.46, 6.88], "longitudinal_sound_speed_km_per_s": 3.47, "transverse_sound_speed_km_per_s": 1.37, "mean_sound_speed_km_per_s": 1.55, "debye_temperature_K": 176, "minimum_lattice_thermal_conductivity_W_per_m_K": 0.5}, "structure": {"cell": {"a": 6.233, "b": 6.241, "c": 6.442, "alpha": 61.43, "beta": 89.93, "gamma": 59.91}, "sites": [["Rb", "1a", 0, 0, 0], ["Rb", "2i", 0.2446, 0.5047, 0.7362], ["Ga", "1f", 0.5, 0, 0.5], ["F", "2i", 0.235, 0.0141, 0.6504], ["F", "2i", 0.3258, 0.4169, 0.3401], ["F", "2i", 0.3086, 0.0663, 0.2209]], "relaxed_in": "r²SCAN", "starting_structure": "a calculated one from the Alexandria database"}, "ground_state": {"method": "r²SCAN", "program": "dft", "energy_above_hull_meV_per_atom": 8, "magnetic_order": "none"}, "notes_on_the_results": {"notes": ["The crystal is so anisotropic that its polycrystal's shear modulus, and what follows from that, is only a rough guide.", "The remaining notes are on the crystal's structure and ground state.", "The crystal lies 8 meV per atom above another structure of this formula, one built by analogy with a form of Rb₂KGaF₆, in space group I4/m."]}, "run_times": {"this_property": ["r²SCAN relaxation in a fixed cell for the elastic constants, 13 runs (10 atoms, 5×5×5 k-mesh): from 8 s (1 step) to 19 s (5 steps) on 16 vCPUs (Intel Xeon), summing to 3.4 min."]}}